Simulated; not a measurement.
{"formula": "Rb2KScF6", "space_group": "I4/m", "property": "orbital make-up of the electronic states", "method": {"name": "r²SCAN, with Löwdin's projections of the states", "program": "our DFT code", "known_error": "In our tests on 61 crystals, our DFT code and VASP agreed within 0.05 eV on a centre and 1 point on a share nine times in ten, but another choice of orbitals often changes a share by 10 to 60% of itself, and typically moves a centre by 0.1 eV, or by 0.3 for an early metal's d and 0.7 for a metal's p."}, "notes": ["Our DFT code projects the states on free atoms' orbitals, made orthogonal by Löwdin's method, and our own script averages over energy, so counts and shares are approximate.", "A shell's centre is the mean energy of the middle 80% of its filled states, over all its element's atoms, and its marks are the means around their 10% and 90% points. Its count includes its share of the bonds, so a formally empty shell has one too.", "What a shell has below the lowest energy that is counted, as in the 2s bands of N, O and F, is left out, so its count can be short.", "Energies are from the valence-band top, and states are counted down to −12 eV, or −17 for Rb 4p and K 3p. A shell may have gaps between its marks, so its centre is a mean and needn't be a level. Weight in a distant band can pull a mark far out, and the centre too.", "The shares of the highest filled and the lowest empty state are means over any states that are degenerate with them. Those within 0.3 eV can differ, since a flatter band nearby can outweigh that state.", "The d shell of Sc is wide enough to take in part of the neighbours' states, so its weight in the filled states can be too high.", "These states are calculated without spin–orbit coupling, which would split Rb 4p.", "The remaining notes are on the crystal's structure and ground state.", "The gap of a halide in r²SCAN is typically 25 to 35% too narrow, by our tests."], "caution": "Some of these results are doubtful; see the notes after them.", "values": {"filled_shells": {"Rb 4p": {"electrons_per_atom": 6.0, "centre_eV": -6.88, "lower_mark_eV": -7.0, "upper_mark_eV": -6.8}, "K 3p": {"electrons_per_atom": 6.0, "centre_eV": -8.93, "lower_mark_eV": -9.0, "upper_mark_eV": -8.9}, "Sc 3d": {"electrons_per_atom": 1.0, "centre_eV": -1.42, "lower_mark_eV": -1.6, "upper_mark_eV": -1.2}, "F 2p": {"electrons_per_atom": 5.7, "centre_eV": -0.77, "lower_mark_eV": -1.6, "upper_mark_eV": -0.1}}, "shares_within_0.3_eV_of_the_valence_band_top_percent": {"F 2p": 99, "the rest": 1}, "shares_within_0.3_eV_of_the_conduction_band_bottom_percent": {"Sc 3d": 3, "F 2p": 1, "the rest": 96}, "shares_of_the_highest_filled_state_percent": {"F 2p": 99, "the rest": 1}, "shares_of_the_lowest_empty_state_percent": {"the rest": 100}}, "structure": {"cell": {"a": 6.298, "c": 9.151}, "sites": [["Rb", "4d", 0, 0.5, 0.25], ["K", "2a", 0, 0, 0], ["Sc", "2b", 0, 0, 0.5], ["F", "4e", 0, 0, 0.2789], ["F", "8h", 0.2239, 0.3379, 0]], "relaxed_in": "r²SCAN", "starting_structure": "a measured one from the Crystallography Open Database"}, "ground_state": {"method": "r²SCAN", "program": "our DFT code", "energy_above_hull_meV_per_atom": 0, "magnetic_order": "none"}, "notes_on_the_results": {"notes": ["The highest energy at which Rb 4p holds most of the states is −6.75 eV, and the next band begins 4.95 eV above that. The highest energy at which K 3p holds most of the states is −8.90 eV, and the next band begins 1.85 eV above that.", "The rest of the states lies in shells that aren't named, such as most elements' outer s, or in no orbital, as between the atoms. At the conduction-band bottom it is so large that the named shells are a poor description. Most metals' empty p shells aren't projected on, so their neighbours' counts and shares take in part of that weight."]}, "run_times": {"this_property": ["Our DFT code, r²SCAN single point with density of states (10 atoms, 6×6×6 k-mesh, 12×12×12 k-mesh for the density of states): 13 s on 16 vCPUs (AMD EPYC)."]}}